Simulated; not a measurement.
{"formula": "CoSbS3", "space_group": "Pnma", "property": "self-trapping of a carrier as a small polaron", "of": {"carrier": "electron"}, "method": {"name": "r²SCAN supercell at one k-point, searched from several distortions in PBEsol, with the carrier's self-interaction avoided by taking its energy from an orbital of the distorted, neutral cell and its forces from a run with a twentieth of it", "program": "VASP 6.6.1, with our DFT code for the permittivities", "known_error": "In 34 cases in oxides and halides, of which only three were free holes, it agreed with measurement on whether a carrier traps itself."}, "notes": ["Only a few of the crystal's bonds and sites were distorted, so a trap elsewhere isn't ruled out.", "The values leave out spin–orbit coupling."], "caution": "The crystal's structure or ground state is in some doubt; see the notes after the results.", "structure": {"cell": {"a": 8.502, "b": 3.537, "c": 12.551}, "sites": [["Co", "4c", 0.1565, 0.25, 0.0463], ["Sb", "4c", 0.0191, 0.25, 0.6653], ["S", "4c", 0.1831, 0.25, 0.4925], ["S", "4c", 0.2813, 0.25, 0.2067], ["S", "4c", 0.4991, 0.25, 0.5969]], "relaxed_in": "r²SCAN", "starting_structure": "a calculated one from the Alexandria database"}, "values": {"trapping_energy_eV": 0.0}, "ground_state": {"method": "r²SCAN", "program": "our DFT code", "energy_above_hull_meV_per_atom": 36, "magnetic_order": "none"}, "notes_on_the_results": {"notes": ["The supercell has 80 atoms, and its images lie 11.1 Å apart. In that cell, at one mean-value k-point, away from Γ, VASP relaxed two starting distortions with PBEsol, in which none bound the electron, and then the likeliest of them with r²SCAN. In r²SCAN, at that k-point, the undistorted cell's lowest empty orbital is 60% on Co, 27% on S and 14% on Sb, counting only what lies within spheres about the atoms, which would miss much of it if it is s-like.", "No self-trapped electron was found. From the likeliest starting structure it spread too far to count as localised in both functionals, even when the forces that it exerts on the atoms were artificially increased. So the trapping energy is given as 0. A large polaron, wider than the cell, isn't ruled out.", "A starting distortion around a single atom was calculated for Co, and for no other element. Co is kept low-spin, though an electron may really make it high-spin.", "The remaining notes are on the crystal's structure and ground state.", "In r²SCAN, a gap as narrow as this crystal's is often half the real one, or less."]}, "run_times": {"this_property": ["Our DFT code, r²SCAN single point (20 atoms, 32 k-points): 16 s on 4 vCPUs (Intel Xeon).", "Our DFT code, r²SCAN single point (20 atoms, 165 k-points): 17 s on 16 vCPUs (Intel Xeon).", "Our DFT code, r²SCAN DFPT Γ-point phonons, permittivity and Born charges with their ground state (20 atoms, 60 k-points, further k-points of its own for the field's response): 5.7 min on 16 vCPUs (Intel Xeon).", "Our DFT code, r²SCAN DFPT Γ-point phonons with their ground state (20 atoms, 240 k-points): 4.7 min on 16 vCPUs (Intel Xeon).", "pydefect, finite-size charge corrections: 3 s on 4 vCPUs (Intel Xeon)."]}}